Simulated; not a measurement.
{"formula": "Ti3AlC2", "space_group": "P6_3/mmc", "property": "sound speeds, the Debye temperature, and rough estimates of the thermal conductivity", "method": {"name": "Christoffel's equation for sound, starting from the crystal as relaxed in r²SCAN+rVV10", "program": "dft", "run_in": "r²SCAN+rVV10", "by_quantity": ["Debye temperature, longitudinal speed of sound, transverse speed of sound: r²SCAN+rVV10, from the elastic constants"], "in_general": "The elastic constants, from strained cells in the ground state's own method, give the speeds and the Debye temperature. Cahill's model gives the conductivity of a glass, and Slack's formula a rough one for the crystal, with no scattering calculated and the anharmonicity guessed from Poisson's ratio. In our test on 51 measured crystals, with r²SCAN's elastic constants, Slack's was typically off by a factor of 2.6, either way. The ground state's own program gives the stresses. Our own scripts fit the elastic constants to them, and apply the published formulas."}, "values": {"longitudinal_sound_speed_of_a_polycrystal_in_km/s": 9.16, "shear_sound_speed_of_a_polycrystal_in_km/s": 5.73, "Debye_mean_of_the_sound_speeds_in_km/s": 6.31, "highest_sound_speed_in_any_direction_in_km/s": 9.49, "lowest_sound_speed_in_any_direction_in_km/s": 5.55, "acoustic_impedance_of_a_polycrystal_in_MRayl": 39.1, "Debye_temperature_from_the_elastic_constants_in_K": 807, "least_lattice_thermal_conductivity_at_300_K_by_Cahill's_model_in_W/(m_K)": 1.48, "lattice_thermal_conductivity_at_300_K_by_Slack's_formula_in_W/(m_K)": null}, "structure": {"cell": {"a": 3.064, "c": 18.594}, "sites": [["Ti", "2a", 0, 0, 0], ["Ti", "4f", "1/3", "2/3", 0.1273], ["Al", "2b", 0, 0, 0.25], ["C", "4f", "1/3", "2/3", 0.5694]], "relaxed_in": "r²SCAN+rVV10", "starting_structure": "a calculated one from the Materials Project"}, "notes_on_the_results": {"notes": ["Sound, from the elastic constants by the DFT code's r²SCAN+rVV10: in a polycrystal 9.16 km/s lengthwise and 5.73 in shear, from a bulk modulus of 171 GPa, a shear modulus of 140 GPa and a density of 4.28 g/cm³. Its acoustic impedance is 39.1 MRayl.", "The three waves' speeds in km/s are 9.49, 5.96 and 5.55 along a; 8.70, 5.55 and 5.55 along c. Over all directions they range from 5.55 to 9.49.", "Debye temperature: 807 K, from a mean speed of 6.31 km/s, which is over the single crystal's directions and weights the slowest waves most.", "Cahill's model gives 1.48 W/(m K) at 300 K for the conductivity that its lattice would have as a glass, which is roughly the least that it could have.", "In r²SCAN+rVV10 it is a metal, whose electrons carry and scatter heat, so Slack's estimate is left out."]}, "run_times": {"this_calculation": ["r²SCAN+rVV10 relaxation in a fixed cell for the elastic constants, 4 runs (12 atoms, 1,936 k-points): from 28 s to 1.7 min (both of those: 5 steps) on 16 vCPUs (AMD EPYC), summing to 4.5 min."]}}